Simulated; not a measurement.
{"material": "amorphous SiO₂/largely crystalline HfO₂ with an oxide layer of 50% Mo and 50% Yb", "family": "dipole layers between amorphous silica and largely crystalline hafnia", "design": {"dopant": "Yb", "codopant": "Mo", "share": 50}, "added_cations_1e14_per_cm2": {"Mo": 3.63, "Yb": 3.63}, "method": "Learned potentials made this structure. NEP89 quenched the two films, and PET-MAD relaxed them, and then, with every mass set to 25 u, melted the middle of the stack at 5000 K, held it at 3200 K for 4.5 ps, cooled it to 1400 K in 9 ps and then to 100 K, and relaxed it. r²SCAN in VASP at 420 eV (PAW, Γ point, dipole correction) then relaxed it for up to 12 steps, towards 0.12 eV/Å. Atoms tagged 0 stayed where the potentials put them, and those tagged 2 moved as one body. A threshold shift is the vacuum step of a blank, which is the same stack with a layer of HfO₂, less this stack's. The learned potential is poor for open 4f shells, so it melted Lu in place of Yb, and only the DFT relaxation tells the two apart. There Yb is trivalent, with its 4f electrons held in the core, so their levels are left out of the gap. Our DFT code has no PAW file of Eu, Gd or Yb with 4f in the core, so VASP calculated these cells. The undoped ones are our DFT code's.", "check_against_measurements": "This method missed its check: for six elements, differences between mean shifts were 0.32 V off, where 0.25 was allowed and predicting no change gives 0.44. That supports a large change's direction, and not its size. The other quantities are unchecked. No measured shift was compared for Mo. No measured shift was compared for Yb.", "limits": "There is no silicon channel, gate metal or fixed charge, and the layer was put at the interface by hand. The potentials have no explicit long-range electrostatics. PET-MAD's energies favour large dipoles more than r²SCAN's do, so it probably exaggerates differences between layers. The slab's free faces can set its gap. The melt's height is fixed by an assumed volume for each oxide, which the added thickness mostly repeats.", "note": "This is one small glass. Its step scatters from glass to glass by 0.6 to 1.2 V, depending on the layer, so only the mean of many is a prediction. A state's shares are of its weight inside VASP's PAW spheres, and another division would give other shares.", "zero_of_the_shifts": "The blank only adds HfO₂ to HfO₂, which should shift nothing, yet its vacuum step lies 0.26 ± 0.05 V from that of the stack with no layer, for an unknown cause. So the zero of these shifts is unsure by about that much, and those from the blank were mostly more negative than the measured ones. This layer's mean shift is negative from the blank and positive from the stack with no layer, so the calculation doesn't show which way it moves a threshold.", "threshold_shift_of_all_cells_V": {"mean": -0.118, "standard_error": 0.078, "cells": 128, "mean_from_the_stack_with_no_layer": 0.147}, "r2SCAN": {"vacuum_step_hafnia_less_silica_eV": -0.624, "slab_gap_eV": 1.852, "highest_filled_state_shares": {"O": 0.95, "Si": 0.0, "Hf": 0.05, "Yb": 0.0, "Mo": 0.0}, "lowest_empty_state_shares": {"O": 0.27, "Si": 0.02, "Hf": 0.01, "Yb": 0.0, "Mo": 0.7}, "threshold_shift_V": -0.124, "largest_force_left_eV_per_angstrom": 0.175, "dopants": {"Mo": {"effective_coordination_number": 3.96, "oxygen_bond_angstrom": 1.785, "share_of_its_oxygens_on_Si": 0.12, "share_of_its_oxygens_on_Hf": 0.41}, "Yb": {"effective_coordination_number": 5.45, "oxygen_bond_angstrom": 2.215, "share_of_its_oxygens_on_Si": 0.09, "share_of_its_oxygens_on_Hf": 0.59}}, "Si_O_Si_bridges": 45, "oxygens_on_one_Si": 6, "O_O_bonds": 0}, "structure_from_the_learned_potentials": {"cell_angstrom": [10.5, 10.5, 30.0], "elements": "O Si Si O Si Si O O O O O O O O Si Si O Si O O Si O Si O O O O O O O O O Si Si Si Si O Si O O O O O O O O O Si Si Si O O Si O Si Si Si O O Si O Si O O O O O O O O Si O O O O Hf O Hf Hf O O Hf O O Hf O O O O O O O O O Hf O O O O Hf Hf O Hf Hf Hf O O Hf O Hf O O Hf Hf Hf O Hf O Hf Hf O Hf O O O O O O O O O O O O Hf O O Hf O O Hf Hf O O Yb O O Mo O Mo O O Yb O Yb O O O O O O O O Mo O O O Mo O Yb", "tags": "00111101010010011110101010000111100000111001111110000100010111100000100121211221211121122222111212121221122221222221121211111112212111122221121211111111111111111111111111", "positions_angstrom": [[3.792, 8.636, 7.723], [7.759, 6.128, 5.99], [9.705, 1.185, 9.528], [4.803, 10.303, 12.162], [10.466, 8.748, 9.012], [0.526, 0.762, 12.204], [2.529, 9.743, 5.794], [4.162, 4.858, 9.902], [0.84, 8.974, 7.597], [9.589, 7.383, 9.002], [9.82, 1.981, 8.126], [0.315, 0.647, 6.106], [0.894, 8.544, 10.327], [5.934, 2.507, 5.7], [5.158, 8.145, 8.464], [5.542, 1.202, 11.791], [7.533, 3.897, 11.923], [3.159, 1.201, 9.107], [1.98, 6.45, 18.742], [5.305, 6.587, 8.082], [9.078, 1.245, 14.472], [7.894, 6.068, 7.601], [1.502, 8.438, 11.835], [7.062, 10.428, 5.654], [6.514, 3.232, 9.559], [6.581, 5.103, 5.542], [7.075, 1.338, 7.852], [5.059, 8.904, 5.416], [7.426, 7.683, 5.581], [5.082, 8.556, 10.021], [1.294, 9.915, 12.523], [6.246, 0.821, 10.374], [7.889, 3.569, 10.375], [0.003, 4.905, 6.129], [1.467, 10.311, 6.879], [2.9, 5.617, 5.923], [6.392, 8.9, 7.722], [5.436, 4.038, 6.007], [2.428, 9.125, 19.059], [3.117, 8.296, 11.666], [8.668, 2.134, 10.336], [0.161, 3.307, 5.976], [8.515, 2.015, 5.803], [2.743, 4.308, 11.967], [9.643, 0.77, 13.026], [0.425, 1.114, 10.633], [2.741, 2.634, 9.785], [7.116, 3.157, 13.312], [6.093, 1.734, 9.04], [7.073, 1.446, 6.233], [10.377, 5.223, 7.728], [4.625, 1.343, 8.431], [3.629, 8.592, 6.087], [8.667, 4.855, 9.75], [6.535, 8.962, 6.083], [9.963, 1.967, 6.506], [4.356, 5.309, 8.347], [0.52, 4.382, 14.289], [9.2, 5.596, 5.408], [3.626, 3.587, 10.76], [3.208, 10.494, 10.174], [4.083, 9.397, 11.001], [9.509, 10.087, 9.193], [1.372, 5.433, 5.455], [4.016, 4.548, 5.336], [2.956, 5.472, 7.548], [5.168, 4.098, 7.622], [2.117, 0.875, 7.952], [8.494, 2.773, 14.182], [3.246, 7.139, 5.515], [9.157, 5.873, 8.581], [6.56, 1.652, 12.944], [4.278, 7.481, 24.664], [4.287, 1.274, 20.9], [0.781, 10.295, 24.619], [5.972, 0.028, 20.567], [4.288, 9.238, 20.959], [0.78, 3.675, 23.129], [4.281, 8.927, 23.142], [2.722, 4.132, 18.97], [6.033, 5.09, 22.648], [2.485, 5.422, 20.59], [7.765, 6.494, 20.876], [4.041, 6.509, 17.282], [4.28, 3.674, 23.131], [9.442, 5.907, 16.01], [6.27, 6.626, 18.902], [6.032, 10.34, 22.658], [0.78, 5.041, 24.604], [7.778, 10.295, 24.619], [7.782, 5.042, 24.604], [2.531, 5.089, 22.648], [7.698, 3.981, 20.919], [5.866, 3.806, 18.837], [4.186, 2.691, 19.456], [7.778, 2.237, 24.66], [0.777, 6.566, 20.917], [7.778, 7.482, 24.663], [0.726, 9.238, 21.013], [6.029, 6.337, 24.234], [7.768, 7.91, 19.371], [4.278, 2.235, 24.662], [0.78, 8.929, 23.144], [9.833, 3.759, 16.084], [0.849, 2.798, 19.186], [2.531, 2.56, 22.847], [9.53, 7.814, 22.853], [7.78, 8.928, 23.143], [9.529, 10.341, 22.663], [6.058, 5.301, 20.457], [6.029, 7.814, 22.851], [2.53, 10.341, 22.66], [9.529, 6.336, 24.234], [9.528, 1.094, 24.243], [2.53, 6.337, 24.234], [0.205, 9.045, 16.206], [9.493, 5.388, 20.575], [0.78, 2.237, 24.659], [9.531, 0.185, 20.524], [6.03, 1.09, 24.241], [8.036, 8.32, 17.161], [0.719, 7.962, 19.407], [4.228, 6.445, 20.521], [7.735, 1.179, 20.411], [5.63, 1.861, 16.069], [8.555, 7.795, 14.414], [0.862, 3.808, 17.26], [9.529, 2.562, 22.849], [4.284, 10.293, 24.616], [0.914, 3.959, 20.944], [4.281, 5.041, 24.605], [9.932, 1.431, 18.494], [2.532, 1.56, 19.004], [9.605, 3.982, 19.176], [2.516, 0.074, 20.511], [9.531, 5.089, 22.647], [6.028, 2.562, 22.848], [7.779, 3.676, 23.13], [2.531, 7.815, 22.852], [4.289, 3.969, 21.025], [9.545, 10.434, 16.993], [2.53, 1.092, 24.242], [7.827, 9.202, 21.002], [0.78, 7.481, 24.663], [0.378, 7.438, 14.89], [9.518, 6.819, 19.048], [1.747, 6.124, 15.917], [2.714, 5.375, 17.197], [3.7, 4.044, 16.531], [5.982, 0.475, 17.073], [7.681, 0.637, 17.659], [10.166, 1.685, 15.657], [7.901, 2.784, 18.972], [0.924, 7.375, 12.871], [5.938, 4.094, 16.3], [5.311, 9.549, 16.417], [8.029, 3.592, 16.881], [0.722, 1.267, 20.719], [6.514, 6.214, 15.844], [9.627, 9.387, 18.932], [6.14, 9.229, 19.028], [6.185, 4.014, 14.239], [1.405, 2.001, 12.895], [1.143, 3.797, 12.745], [10.444, 4.034, 11.615], [5.28, 1.089, 18.675], [4.603, 2.537, 11.524], [8.023, 7.069, 15.894], [8.308, 0.102, 15.264], [4.376, 7.947, 19.024]]}, "structure_after_r2SCAN": {"cell_angstrom": [10.5, 10.5, 30.0], "elements": "O Si Si O Si Si O O O O O O O O Si Si O Si O O Si O Si O O O O O O O O O Si Si Si Si O Si O O O O O O O O O Si Si Si O O Si O Si Si Si O O Si O Si O O O O O O O O Si O O O O Hf O Hf Hf O O Hf O O Hf O O O O O O O O O Hf O O O O Hf Hf O Hf Hf Hf O O Hf O Hf O O Hf Hf Hf O Hf O Hf Hf O Hf O O O O O O O O O O O O Hf O O Hf O O Hf Hf O O Yb O O Mo O Mo O O Yb O Yb O O O O O O O O Mo O O O Mo O Yb", "tags": "00111101010010011110101010000111100000111001111110000100010111100000100121211221211121122222111212121221122221222221121211111112212111122221121211111111111111111111111111", "positions_angstrom": [[3.792, 8.636, 7.723], [7.759, 6.128, 5.99], [9.722, 1.177, 9.52], [4.816, 10.299, 12.167], [10.466, 8.745, 9.005], [0.633, 0.8, 12.115], [2.529, 9.743, 5.794], [4.188, 4.867, 9.899], [0.84, 8.974, 7.597], [9.593, 7.38, 8.996], [9.82, 1.981, 8.126], [0.315, 0.647, 6.106], [0.912, 8.551, 10.299], [5.934, 2.507, 5.7], [5.158, 8.145, 8.464], [5.576, 1.184, 11.792], [7.57, 3.902, 11.901], [3.159, 1.208, 9.113], [2.001, 6.594, 18.439], [5.305, 6.587, 8.082], [9.193, 1.3, 14.351], [7.894, 6.068, 7.601], [1.529, 8.439, 11.797], [7.062, 10.428, 5.654], [6.535, 3.22, 9.555], [6.581, 5.103, 5.542], [7.075, 1.338, 7.852], [5.059, 8.904, 5.416], [7.426, 7.683, 5.581], [5.108, 8.567, 10.014], [1.344, 9.928, 12.477], [6.257, 0.801, 10.363], [7.916, 3.56, 10.365], [0.003, 4.905, 6.129], [1.467, 10.311, 6.879], [2.9, 5.617, 5.923], [6.392, 8.9, 7.722], [5.436, 4.038, 6.007], [2.533, 9.303, 18.846], [3.139, 8.283, 11.628], [8.698, 2.123, 10.338], [0.161, 3.307, 5.976], [8.515, 2.015, 5.803], [2.841, 4.36, 11.986], [9.73, 0.893, 12.876], [0.51, 1.113, 10.537], [2.776, 2.643, 9.812], [7.139, 3.149, 13.278], [6.096, 1.726, 9.042], [7.073, 1.446, 6.233], [10.377, 5.223, 7.728], [4.625, 1.343, 8.431], [3.629, 8.592, 6.087], [8.675, 4.85, 9.736], [6.535, 8.962, 6.083], [9.963, 1.967, 6.506], [4.356, 5.309, 8.347], [0.491, 4.377, 14.188], [9.2, 5.596, 5.408], [3.683, 3.597, 10.777], [3.227, 10.496, 10.173], [4.108, 9.398, 10.998], [9.508, 10.08, 9.193], [1.372, 5.433, 5.455], [4.016, 4.548, 5.336], [2.956, 5.472, 7.548], [5.168, 4.098, 7.622], [2.117, 0.875, 7.952], [8.526, 2.797, 14.124], [3.246, 7.139, 5.515], [9.157, 5.873, 8.581], [6.63, 1.625, 12.909], [4.373, 7.735, 24.428], [4.368, 1.502, 20.712], [0.876, 10.549, 24.384], [6.068, 0.268, 20.383], [4.402, 9.471, 20.71], [0.875, 3.93, 22.894], [4.376, 9.181, 22.906], [2.767, 4.306, 18.841], [6.127, 5.344, 22.412], [2.561, 5.67, 20.375], [7.864, 6.704, 20.66], [4.193, 6.51, 17.123], [4.374, 3.929, 22.896], [9.59, 5.968, 15.952], [6.371, 6.886, 18.703], [6.127, 10.594, 22.422], [0.874, 5.295, 24.368], [7.872, 10.549, 24.383], [7.877, 5.296, 24.369], [2.625, 5.343, 22.413], [7.796, 4.215, 20.685], [5.944, 4.059, 18.651], [4.268, 2.916, 19.283], [7.872, 2.491, 24.424], [0.881, 6.808, 20.662], [7.872, 7.736, 24.427], [0.822, 9.46, 20.765], [6.124, 6.591, 23.998], [7.886, 8.122, 19.189], [4.373, 2.489, 24.427], [0.875, 9.183, 22.909], [9.909, 3.822, 16.005], [0.935, 2.973, 19.025], [2.625, 2.814, 22.611], [9.625, 8.068, 22.617], [7.875, 9.182, 22.907], [9.623, 10.595, 22.427], [6.136, 5.55, 20.238], [6.124, 8.068, 22.616], [2.624, 10.596, 22.424], [9.624, 6.59, 23.999], [9.623, 1.348, 24.008], [2.624, 6.591, 23.998], [0.346, 9.034, 16.26], [9.594, 5.586, 20.339], [0.875, 2.491, 24.423], [9.643, 0.391, 20.321], [6.124, 1.344, 24.005], [8.099, 8.417, 16.981], [0.813, 8.168, 19.139], [4.288, 6.67, 20.199], [7.852, 1.374, 20.218], [5.696, 1.879, 16.002], [8.711, 7.808, 14.287], [1.003, 3.888, 17.072], [9.624, 2.816, 22.613], [4.379, 10.547, 24.38], [0.966, 4.204, 20.734], [4.376, 5.295, 24.369], [10.011, 1.585, 18.315], [2.646, 1.748, 18.82], [9.701, 4.163, 18.931], [2.624, 0.265, 20.293], [9.625, 5.343, 22.411], [6.123, 2.816, 22.612], [7.873, 3.93, 22.894], [2.625, 8.069, 22.616], [4.396, 4.216, 20.813], [9.672, 10.527, 16.85], [2.624, 1.346, 24.006], [7.911, 9.42, 20.797], [0.875, 7.735, 24.428], [0.501, 7.476, 14.861], [9.601, 7.01, 18.844], [1.955, 6.141, 15.644], [2.812, 5.431, 17.033], [3.791, 4.011, 16.506], [6.03, 0.504, 17.036], [7.787, 0.679, 17.391], [10.278, 1.762, 15.525], [7.957, 2.979, 18.819], [0.951, 7.364, 12.811], [5.977, 4.18, 16.216], [5.14, 9.608, 16.501], [8.071, 3.675, 16.721], [0.823, 1.484, 20.522], [6.642, 6.242, 15.656], [9.678, 9.554, 18.757], [6.263, 9.504, 18.808], [6.153, 3.987, 14.156], [1.53, 2.036, 12.781], [1.214, 3.827, 12.673], [10.568, 4.024, 11.474], [5.521, 1.405, 18.589], [4.657, 2.538, 11.527], [8.143, 7.11, 15.771], [8.538, 0.056, 15.082], [4.504, 8.18, 18.687]]}, "run_times": ["melt and quench of 2 cells with the learned potential PET-MAD, 64 runs (170 atoms): 2,215 to 4,688 s each on 4 vCPUs (AMD EPYC, Intel Xeon).", "r²SCAN relaxation in VASP, 128 runs (170 atoms): 1,305 to 7,396 s each on 16 vCPUs (AMD EPYC, Intel Xeon).", "HSE06 single point in VASP, 4 runs (170 atoms): 1,923 to 3,424 s each on 16 vCPUs (AMD EPYC, Intel Xeon)."]}